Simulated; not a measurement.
{"formula": "HfPtGe", "space_group": "Pnma", "property": "plasma frequency and Fermi velocity", "method": {"name": "r²SCAN", "program": "The DFT code and BoltzTraP2 26.3.1", "known_error": "In our tests on 28 metals, its plasma frequencies missed the measured ones by 13% in the median and were mostly too high, most of all in the magnets Fe and FeSn, at 1.7 and 2.6 times the measured."}, "notes": ["BoltzTraP2 interpolated the bands from 8712 irreducible k-points. The sums over the Fermi surface are at 300 K, without spin–orbit coupling. The plasma frequency is Drude's, unscreened. All electrons are taken to have one mean free path λ, which isn't calculated. Correlations that make electrons heavier are left out.", "The remaining notes are on the crystal's structure and ground state.", "A real form can lie above another if it is made at high pressure or temperature. DFT can also misrank two forms, as r²SCAN puts rutile above anatase, and hcp Co above bcc."], "caution": "Some of these results are doubtful; see the notes after them.", "values": {"plasma_frequency_eV": 0.94, "rms_fermi_velocity_1e5_m_per_s": 3.61, "resistivity_times_mean_free_path_1e-16_ohm_m2": 208, "lowest_plasma_frequency_eV": 0.82, "highest_plasma_frequency_eV": 1.13, "resistivity_times_mean_free_path_along_best_axis_1e-16_ohm_m2": 143, "resistivity_times_mean_free_path_along_worst_axis_1e-16_ohm_m2": 272}, "structure": {"cell": {"a": 6.632, "b": 3.964, "c": 7.665}, "sites": [["Hf", "4c", 0.0288, 0.25, 0.183], ["Pt", "4c", 0.1438, 0.25, 0.5651], ["Ge", "4c", 0.2507, 0.25, 0.8789]], "relaxed_in": "r²SCAN", "starting_structure": "a calculated one from the Materials Project"}, "ground_state": {"method": "r²SCAN", "program": "dft", "energy_above_hull_meV_per_atom": 108, "magnetic_order": "none"}, "notes_on_the_results": {"notes": ["The plasma frequency is 1.13 eV along b, 0.82 along c and 0.82 along a, with a root mean square of 0.94. On their own k-mesh, these sums have 0.043 states per eV and atom at the Fermi level.", "The resistivity times λ is 143 × 10⁻¹⁶ Ω m² along b, 270 along c and 272 along a, with a harmonic mean of 208.", "In this method it has few carriers, whose number rests on a slight overlap of the bands, so these figures are only rough.", "The remaining notes are on the crystal's structure and ground state.", "The crystal lies 108 meV per atom above another structure of this formula, one built by analogy with a form of TiPtGe, in space group F-43m."]}, "run_times": {"this_property": ["r²SCAN single point with band energies, 19 runs (12 atoms, 224 k-points): from 14 s (bands at 75 k-points) to 90 s (bands at 1,176 k-points) on 16 vCPUs (AMD EPYC), summing to 13 min.", "BoltzTraP2, band interpolation and Boltzmann transport, 4 runs (12 atoms, 6 bands): from 2 s (184 irreducible k-points) to 7 s (1,176 irreducible k-points) on 4 vCPUs (AMD EPYC), summing to 15 s.", "BoltzTraP2, band interpolation and Boltzmann transport, 2 runs (12 atoms, 6 bands): 75 s (3,213 irreducible k-points) and 5.5 min (8,712 irreducible k-points) on 32 vCPUs (AMD EPYC).", "Together these used 7.1 vCPU-hours."]}}